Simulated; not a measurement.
{"material": "amorphous SiO₂/largely crystalline HfO₂ with an oxide layer of 75% Ho and 25% Ba", "family": "dipole layers between amorphous silica and largely crystalline hafnia", "design": {"dopant": "Ba", "codopant": "Ho", "share": 75}, "added_cations_1e14_per_cm2": {"Ba": 1.81, "Ho": 5.44}, "method": "Learned potentials made this structure. NEP89 quenched the two films, and PET-MAD relaxed them, and then, with every mass set to 25 u, melted the middle of the stack at 5000 K, held it at 3200 K for 4.5 ps, cooled it to 1400 K in 9 ps and then to 100 K, and relaxed it. r²SCAN in our DFT code at 500 eV (PAW, Γ point, dipole correction) then relaxed it for up to 12 steps, towards 0.12 eV/Å. Atoms tagged 0 stayed where the potentials put them, and those tagged 2 moved as one body. The undoped stacks' and crystalline oxides' values were calculated beforehand in our DFT code, with the same PAW files. A threshold shift is the vacuum step of a blank, which is the same stack with a layer of HfO₂, less this stack's. The learned potential is poor for open 4f shells, so it melted Y in place of Ho, and only the DFT relaxation tells the two apart. There Ho is trivalent, with its 4f electrons held in the core, so their levels are left out of the gap.", "check_against_measurements": "This method missed its check: for six elements, differences between mean shifts were 0.32 V off, where 0.25 was allowed and predicting no change gives 0.44. That supports a large change's direction, and not its size. The other quantities are unchecked. No measured shift was compared for Ba. No measured shift was compared for Ho.", "limits": "There is no silicon channel, gate metal or fixed charge, and the layer was put at the interface by hand. The potentials have no explicit long-range electrostatics. PET-MAD's energies favour large dipoles more than r²SCAN's do, so it probably exaggerates differences between layers. The slab's free faces can set its gap. The melt's height is fixed by an assumed volume for each oxide, which the added thickness mostly repeats.", "note": "This is one small glass. Its step scatters from glass to glass by 0.6 to 1.2 V, depending on the layer, so only the mean of many is a prediction. A state's shares are as our DFT code divides it among the atoms, and another division would give other shares.", "caution": "Some of these results are doubtful; see the notes after them.", "zero_of_the_shifts": "The blank only adds HfO₂ to HfO₂, which should shift nothing, yet its vacuum step lies 0.26 ± 0.05 V from that of the stack with no layer, for an unknown cause. So the zero of these shifts is unsure by about that much, and those from the blank were mostly more negative than the measured ones.", "threshold_shift_of_all_cells_V": {"mean": -0.553, "standard_error": 0.078, "cells": 128, "mean_from_the_stack_with_no_layer": -0.289}, "r2SCAN": {"vacuum_step_hafnia_less_silica_eV": -1.768, "slab_gap_eV": 3.901, "highest_filled_state_shares": {"O": 0.95, "Si": 0.02, "Hf": 0.01, "Ho": 0.02, "Ba": 0.0}, "lowest_empty_state_shares": {"O": 0.4, "Si": 0.0, "Hf": 0.6, "Ho": 0.0, "Ba": 0.0}, "threshold_shift_V": -0.054, "largest_force_left_eV_per_angstrom": 0.113, "dopants": {"Ba": {"effective_coordination_number": 5.6, "oxygen_bond_angstrom": 2.713, "share_of_its_oxygens_on_Si": 0.58, "share_of_its_oxygens_on_Hf": 0.33}, "Ho": {"effective_coordination_number": 5.25, "oxygen_bond_angstrom": 2.262, "share_of_its_oxygens_on_Si": 0.32, "share_of_its_oxygens_on_Hf": 0.59}}, "Si_O_Si_bridges": 46, "oxygens_on_one_Si": 6, "O_O_bonds": 0}, "structure_from_the_learned_potentials": {"cell_angstrom": [10.5, 10.5, 29.0], "elements": "O O Si O O O O O O Si Si Si Si O O Si O Si O O O Si Si O O Si O O Si O O O O Si O Si Si O O Si O O O O O O O O Si O O O Si O O O O Si Si Si Si O Si Si O O O O O Si O O Hf O O Hf O Hf Hf O O O Hf Hf O O Hf O Hf O Hf O O O Hf O Hf O O O O O Hf O O O O O O O O O O O O O O O O Hf O O Hf Hf O O O Hf O O Hf Hf O O O Hf O O Hf Hf O Hf Hf Hf O Ho O Ba Ho Ho O Ho O O Ba O O O O O Ho Ho O", "tags": "1100100101001000111011101110101010011110011010010110010101100001001110102121212121212111222222121111122122221112111121111112112222112222122121221111111111111111111", "positions_angstrom": [[8.378, 3.097, 12.58], [4.559, 8.448, 9.822], [0.344, 5.976, 6.112], [9.718, 9.804, 5.301], [4.322, 2.424, 10.312], [4.152, 6.838, 7.799], [7.251, 0.693, 5.185], [2.399, 3.523, 14.908], [0.529, 8.757, 7.42], [7.296, 10.103, 11.19], [0.458, 9.596, 8.792], [3.5, 6.407, 6.372], [5.872, 5.566, 11.843], [6.832, 5.11, 6.662], [0.654, 3.058, 7.844], [5.507, 4.121, 6.531], [7.015, 10.223, 9.627], [9.785, 8.318, 11.455], [7.858, 5.741, 9.007], [6.113, 8.684, 7.805], [1.614, 2.561, 10.081], [5.447, 3.476, 9.661], [8.608, 5.679, 10.465], [4.323, 5.068, 5.915], [0.769, 9.1, 12.033], [2.106, 9.653, 11.252], [2.907, 3.25, 12.297], [5.189, 3.599, 8.039], [0.395, 2.082, 9.133], [5.562, 2.706, 5.659], [5.727, 4.695, 13.179], [8.28, 10.356, 7.388], [8.288, 8.985, 11.762], [6.818, 10.139, 8.072], [4.544, 0.043, 5.269], [9.457, 2.939, 13.784], [2.853, 2.228, 11.015], [5.796, 9.682, 11.816], [9.881, 9.154, 9.896], [5.759, 1.071, 5.822], [3.595, 9.379, 7.419], [7.49, 5.911, 11.688], [6.914, 2.941, 10.124], [9.48, 6.137, 7.042], [9.35, 4.311, 14.683], [8.721, 3.647, 7.392], [3.735, 7.748, 5.41], [1.891, 9.399, 9.679], [0.486, 8.895, 5.785], [9.53, 1.894, 10.002], [1.502, 5.425, 13.521], [1.92, 6.02, 6.59], [4.563, 8.34, 8.223], [9.158, 4.186, 10.576], [1.916, 9.595, 5.341], [5.267, 4.883, 10.484], [0.292, 7.362, 5.216], [4.762, 8.47, 11.413], [8.386, 2.684, 10.912], [8.717, 0.44, 5.917], [3.476, 9.358, 5.791], [0.119, 4.393, 5.634], [10.071, 3.192, 6.628], [1.848, 3.85, 13.408], [9.642, 1.796, 5.915], [0.574, 0.648, 8.416], [2.644, 0.692, 11.552], [0.511, 2.887, 13.218], [7.693, 1.09, 11.637], [8.234, 5.179, 7.529], [9.71, 6.821, 10.693], [5.866, 0.78, 7.418], [6.615, 6.046, 22.288], [0.282, 2.578, 16.742], [4.866, 7.159, 21.997], [6.583, 7.394, 17.585], [6.613, 4.672, 23.76], [5.031, 4.77, 19.644], [1.367, 3.382, 23.388], [6.565, 8.593, 19.55], [3.116, 4.673, 23.759], [6.573, 0.653, 20.141], [8.366, 8.632, 23.384], [3.077, 1.59, 18.364], [1.368, 9.887, 21.802], [1.277, 0.409, 18.147], [8.391, 5.161, 19.628], [9.782, 3.722, 19.193], [3.114, 6.046, 22.286], [3.115, 9.922, 23.76], [10.116, 0.799, 22.284], [10.116, 4.675, 23.761], [3.116, 2.232, 23.815], [6.616, 7.482, 23.813], [1.283, 9.51, 19.607], [1.367, 4.636, 21.804], [9.849, 8.116, 17.24], [10.198, 5.964, 20.225], [4.961, 5.91, 17.983], [4.887, 0.445, 18.148], [6.871, 6.82, 15.718], [8.364, 4.637, 21.805], [8.366, 3.382, 23.388], [3.098, 8.42, 19.632], [10.116, 2.234, 23.812], [3.115, 7.481, 23.811], [4.866, 1.91, 21.998], [10.116, 7.485, 23.812], [6.925, 3.724, 19.223], [1.314, 8.209, 17.87], [8.382, 6.451, 18.089], [8.364, 9.886, 21.8], [9.864, 8.723, 19.297], [10.131, 0.583, 20.186], [2.284, 9.567, 14.851], [3.114, 0.463, 20.105], [8.365, 7.161, 21.997], [4.507, 3.038, 18.692], [6.577, 5.978, 20.217], [6.392, 1.979, 18.41], [3.126, 5.578, 20.051], [6.659, 2.193, 16.523], [10.302, 1.915, 18.554], [6.615, 0.796, 22.288], [10.229, 6.797, 15.706], [3.076, 1.255, 16.409], [10.115, 9.925, 23.754], [1.367, 8.632, 23.384], [4.865, 9.884, 21.803], [1.367, 1.913, 21.997], [8.204, 9.875, 19.578], [1.216, 4.683, 19.698], [4.867, 4.634, 21.802], [6.616, 2.232, 23.814], [6.616, 9.923, 23.759], [4.866, 8.63, 23.386], [1.603, 5.416, 17.898], [8.365, 1.913, 21.996], [3.115, 0.796, 22.288], [2.991, 7.033, 17.852], [1.365, 7.162, 21.996], [4.794, 9.551, 19.647], [10.115, 6.047, 22.288], [4.867, 3.381, 23.386], [9.806, 7.56, 13.081], [7.916, 0.394, 15.93], [8.382, 1.03, 18.244], [4.722, 4.833, 15.516], [4.228, 9.95, 15.925], [1.028, 0.778, 15.521], [9.275, 1.543, 14.587], [0.784, 4.705, 15.967], [3.267, 8.753, 11.999], [5.197, 7.046, 12.024], [5.785, 1.901, 13.142], [1.674, 2.795, 19.24], [6.03, 10.469, 14.929], [2.822, 6.713, 15.908], [7.886, 9.022, 17.435], [10.008, 9.738, 16.1], [1.343, 7.669, 14.117], [8.483, 6.3, 14.203], [4.683, 8.414, 17.522]]}, "structure_after_r2SCAN": {"cell_angstrom": [10.5, 10.5, 29.0], "elements": "O O Si O O O O O O Si Si Si Si O O Si O Si O O O Si Si O O Si O O Si O O O O Si O Si Si O O Si O O O O O O O O Si O O O Si O O O O Si Si Si Si O Si Si O O O O O Si O O Hf O O Hf O Hf Hf O O O Hf Hf O O Hf O Hf O Hf O O O Hf O Hf O O O O O Hf O O O O O O O O O O O O O O O O Hf O O Hf Hf O O O Hf O O Hf Hf O O O Hf O O Hf Hf O Hf Hf Hf O Ho O Ba Ho Ho O Ho O O Ba O O O O O Ho Ho O", "tags": "1100100101001000111011101110101010011110011010010110010101100001001110102121212121212111222222121111122122221112111121111112112222112222122121221111111111111111111", "positions_angstrom": [[8.362, 3.221, 12.441], [4.528, 8.475, 9.812], [0.344, 5.976, 6.112], [9.718, 9.804, 5.301], [4.295, 2.45, 10.303], [4.152, 6.838, 7.799], [7.251, 0.693, 5.185], [2.425, 3.87, 14.807], [0.529, 8.757, 7.42], [7.224, 10.183, 11.174], [0.458, 9.596, 8.792], [3.5, 6.407, 6.372], [5.904, 5.643, 11.754], [6.832, 5.11, 6.662], [0.654, 3.058, 7.844], [5.507, 4.121, 6.531], [6.951, 10.315, 9.617], [9.706, 8.356, 11.364], [7.818, 5.789, 8.966], [6.113, 8.684, 7.805], [1.571, 2.578, 10.084], [5.423, 3.492, 9.644], [8.633, 5.719, 10.379], [4.323, 5.068, 5.915], [0.704, 9.123, 11.972], [2.071, 9.66, 11.242], [2.846, 3.275, 12.259], [5.189, 3.599, 8.039], [0.376, 2.081, 9.118], [5.562, 2.706, 5.659], [5.846, 4.812, 13.114], [8.28, 10.356, 7.388], [8.208, 9.027, 11.667], [6.818, 10.139, 8.072], [4.544, 0.043, 5.269], [9.346, 3.049, 13.704], [2.823, 2.236, 10.988], [5.729, 9.753, 11.789], [9.828, 9.204, 9.847], [5.759, 1.071, 5.822], [3.595, 9.379, 7.419], [7.516, 5.983, 11.59], [6.893, 2.972, 10.07], [9.48, 6.137, 7.042], [9.138, 4.427, 14.557], [8.721, 3.647, 7.392], [3.735, 7.748, 5.41], [1.872, 9.375, 9.673], [0.486, 8.895, 5.785], [9.504, 1.892, 9.971], [1.311, 5.51, 13.296], [1.92, 6.02, 6.59], [4.563, 8.34, 8.223], [9.165, 4.216, 10.435], [1.916, 9.595, 5.341], [5.246, 4.909, 10.456], [0.292, 7.362, 5.216], [4.734, 8.523, 11.393], [8.363, 2.724, 10.83], [8.717, 0.44, 5.917], [3.476, 9.358, 5.791], [0.119, 4.393, 5.634], [10.071, 3.192, 6.628], [1.801, 3.97, 13.318], [9.642, 1.796, 5.915], [0.574, 0.648, 8.416], [2.612, 0.702, 11.522], [0.472, 2.948, 13.336], [7.646, 1.157, 11.632], [8.234, 5.179, 7.529], [9.728, 6.866, 10.577], [5.866, 0.78, 7.418], [6.362, 6.332, 21.845], [0.173, 2.761, 16.341], [4.613, 7.446, 21.554], [6.341, 7.639, 17.311], [6.361, 4.959, 23.317], [4.788, 4.982, 19.226], [1.114, 3.668, 22.945], [6.323, 8.872, 19.234], [2.864, 4.96, 23.316], [6.327, 0.953, 19.69], [8.113, 8.919, 22.941], [2.824, 1.849, 17.87], [1.116, 10.174, 21.359], [1.018, 0.621, 17.692], [8.147, 5.366, 19.217], [9.546, 3.988, 18.682], [2.862, 6.332, 21.843], [2.862, 10.209, 23.317], [9.863, 1.086, 21.841], [9.863, 4.962, 23.318], [2.863, 2.518, 23.372], [6.363, 7.768, 23.37], [1.043, 9.776, 19.197], [1.114, 4.923, 21.362], [9.612, 8.242, 16.946], [9.95, 6.194, 19.791], [4.728, 6.185, 17.637], [4.64, 0.718, 17.696], [6.69, 7.062, 15.463], [8.111, 4.924, 21.362], [8.113, 3.668, 22.945], [2.854, 8.7, 19.279], [9.863, 2.52, 23.369], [2.862, 7.768, 23.368], [4.613, 2.197, 21.555], [9.863, 7.771, 23.369], [6.659, 3.969, 18.748], [1.068, 8.412, 17.548], [8.157, 6.701, 17.745], [8.111, 10.173, 21.357], [9.625, 8.982, 18.967], [9.883, 0.872, 19.753], [2.032, 9.698, 14.535], [2.87, 0.757, 19.647], [8.112, 7.448, 21.554], [4.25, 3.321, 18.153], [6.329, 6.218, 19.772], [6.138, 2.221, 17.91], [2.882, 5.845, 19.627], [6.42, 2.387, 16.021], [10.064, 2.16, 18.113], [6.362, 1.083, 21.845], [10.043, 6.89, 15.48], [2.826, 1.373, 15.954], [9.862, 10.212, 23.311], [1.114, 8.919, 22.941], [4.612, 10.17, 21.36], [1.114, 2.2, 21.554], [7.961, 10.146, 19.163], [0.967, 4.906, 19.271], [4.614, 4.921, 21.36], [6.364, 2.518, 23.371], [6.364, 10.21, 23.316], [4.613, 8.916, 22.944], [1.419, 5.646, 17.509], [8.113, 2.199, 21.554], [2.862, 1.083, 21.846], [2.77, 7.271, 17.554], [1.112, 7.448, 21.553], [4.549, 9.844, 19.217], [9.862, 6.334, 21.846], [4.614, 3.667, 22.943], [9.666, 7.606, 12.947], [7.694, 0.453, 15.616], [8.14, 1.283, 17.785], [4.619, 5.065, 15.284], [3.958, 10.062, 15.55], [0.761, 0.829, 15.198], [9.084, 1.625, 14.411], [0.599, 4.847, 15.661], [3.23, 8.758, 11.984], [5.215, 7.102, 11.98], [5.746, 2.091, 13.119], [1.426, 3.021, 18.832], [5.822, 10.506, 14.678], [2.708, 7.05, 15.603], [7.654, 9.251, 17.151], [9.747, 9.796, 15.734], [1.164, 7.773, 13.949], [8.278, 6.385, 14.006], [4.47, 8.69, 17.248]]}, "notes_on_the_results": {"known_limit": "Where our DFT code holds a lanthanide's 4f shell in the core, it uses pslibrary's PAW files with an added f projector. That projector was set by agreement with VASP, so a repeat in VASP isn't wholly independent. "}, "run_times": ["melt and quench of 2 cells with the learned potential PET-MAD, 64 runs (163 atoms): 2,783 to 5,676 s each on 4 vCPUs (AMD EPYC, Intel Xeon).", "r²SCAN relaxation in our DFT code, 128 runs (163 atoms): 131 to 1,271 s each on 16 vCPUs (AMD EPYC, Intel Xeon).", "HSE06 single point in our DFT code, 4 runs (163 atoms): 660 to 1,453 s each on 16 vCPUs (Intel Xeon)."]}